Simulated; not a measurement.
{"formula": "BaCuTeF", "space_group": "P4/nmm", "property": "quasiparticle band gap", "method": {"name": "G₀W₀ from r²SCAN with the DFT code's correction for the incomplete basis, without phonons or spin–orbit coupling, but for the values that name the coupling", "program": "The DFT code, with the basis correction from", "known_error": "In our tests on 40 compounds of Cu, G₀W₀ from r²SCAN with the basis correction and the self-energy's diagonal alone missed 26 measured band gaps by 0.3 eV on average (by 14% in the median) and by 0.8 at worst, and was too wide in 6 and too narrow in 20. It lay from 0.19 eV below to 0.78 eV above the 14 measured optical gaps, which excitons can lower, and differed from them by 7% in the median. Spin–orbit coupling was included in those tests."}, "notes": ["For the gap with spin–orbit coupling, each band edge is moved as the coupling moves it in r²SCAN.", "Excitons absorb light below this gap: by some tens of meV in a covalent semiconductor, by up to several tenths of an eV in an oxide, and by 1 to 4 eV where molecular ions or separate groups, such as NO₂⁻ or VO₄³⁻, hold them."], "caution": "Some of these results are doubtful; see the notes after them.", "values": {"band_gap_eV": 2.22, "gap_type": "direct, or nearly so", "valence_top_at": "Γ", "conduction_bottom_at": "Γ", "least_direct_gap_eV": 2.22, "numerical_error_eV": 0.25, "quasiparticle_weight_at_valence_top": 0.75, "quasiparticle_weight_at_conduction_bottom": 0.79, "gap_between_the_same_states_in_r²SCAN_eV": 1.23, "gap_between_the_same_states_with_bare_exchange_eV": 8.5, "band_gap_with_spin_orbit_eV": 2.06, "least_direct_gap_with_spin_orbit_eV": 2.06}, "measured": ["Measured: band gap 2.3 eV (298 K, bulk sample).", "Measured: band gap 2.3 eV.", "Measured: band gap 2.3 eV (P4/nmm, 298 K, bulk)."], "structure": {"origin_choice": 2, "cell": {"a": 4.422, "c": 9.415}, "sites": [["Ba", "2c", 0.25, 0.25, 0.3433], ["Cu", "2a", 0.75, 0.25, 0], ["Te", "2c", 0.25, 0.25, 0.8401], ["F", "2b", 0.75, 0.25, 0.5]], "relaxed_in": "r²SCAN", "starting_structure": "a calculated one from the Materials Project"}, "ground_state": {"method": "r²SCAN", "program": "dft", "energy_above_hull_meV_per_atom": 0, "band_gap_eV": 1.23, "band_gap_with_spin_orbit_eV": 1.07, "magnetic_order": "none"}, "notes_on_the_results": {"notes": ["Other k-points, in another valley or along a flat band, lie so near an edge in energy that whether the gap is direct is too close to tell. Taken at face value, the valence band is 0.01 eV lower at Z than at Γ.", "On 64 k-points, with the screening and the empty bands cut off at 100 eV, G₀W₀'s gap is an unconverged 1.84 eV between the final edge states. Extrapolating the mesh, from 32 and 64 points, changes that by −0.02 eV. The DFT code's own correction for the incomplete basis, taken from two further runs on that finer mesh, one without it and one with it and with the program's own choice of bands and screening cutoff, changes it by +0.39 eV. The numerical error is about ±0.25 eV, mostly from the basis. The basis's share of that error isn't measured for this crystal, but is taken as 40% of the correction, and at least 0.25 eV.", "The compact d levels of Cu converge very slowly with the basis in GW, so where they form a band edge, the gap rests on the DFT code's correction for that basis, and may be off by a few tenths of an eV.", "As is usual, this G₀W₀ takes only the self-energy's diagonal, and linearises the quasiparticle equation. The weights Z are from the runs without the basis correction.", "The DFT code gives the quasiparticle levels and their correction for the basis, and our own scripts extrapolate them in k-points and interpolate them onto a denser mesh of k-points."]}, "run_times": {"this_property": ["G₀W₀@r²SCAN quasiparticle energies with their ground state (8 atoms, 32 k-points, 470 bands, 100 eV screening cutoff): 30 s on 4 vCPUs (AMD EPYC).", "G₀W₀@r²SCAN quasiparticle energies with their ground state (8 atoms, 64 k-points, 470 bands, 100 eV screening cutoff): 20 s on 16 vCPUs (AMD EPYC).", "r²SCAN single point with band energies (8 atoms, 75 k-points, bands at 11 k-points): 5 s on 4 vCPUs (AMD EPYC).", "G₀W₀@r²SCAN quasiparticle energies without the basis correction, with their ground state (8 atoms, 64 k-points, 470 bands, 100 eV screening cutoff): 3.0 min on 4 vCPUs (Intel Xeon).", "G₀W₀@r²SCAN quasiparticle energies with the basis correction, with their ground state (8 atoms, 64 k-points, 299 bands, 100 eV screening cutoff): 2.6 min on 4 vCPUs (Intel Xeon).", "r²SCAN+SOC single point with band energies (8 atoms, 75 k-points, with a search for the band edges over many further k-points): 6 s on 16 vCPUs (AMD EPYC).", "Together these used 32 vCPU-minutes."]}}